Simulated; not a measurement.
{"formula": "LaNi2", "space_group": "C2/m", "property": "orbital make-up of the electronic states", "method": {"name": "r²SCAN, with Löwdin's projections of the states", "program": "our DFT code", "known_error": "In our tests on 61 crystals, our DFT code and VASP agreed within 0.05 eV on a centre and 1 point on a share nine times in ten, but another choice of orbitals often changes a share by 10 to 60% of itself, and typically moves a centre by 0.1 eV, or by 0.3 for an early metal's d and 0.7 for a metal's p."}, "notes": ["Our DFT code projects the states on free atoms' orbitals, made orthogonal by Löwdin's method, and our own script averages over energy, so counts and shares are approximate.", "A shell's centre is the mean energy of the middle 80% of its filled states, over all its element's atoms, and its marks are the means around their 10% and 90% points. Its count includes its share of the bonds, so a formally empty shell has one too.", "Energies are from the Fermi level, and states are counted down to −12 eV, or −17 for La 5d. A shell may have gaps between its marks, so its centre is a mean and needn't be a level. Weight in a distant band can pull a mark far out, and the centre too.", "Densities of states are of both spins, and are converged to about 5%, except beside narrow peaks and in dips. Those at the Fermi level are averaged over about 0.1 eV, so beside a steep edge they take in its tail.", "The rest of the states lies in shells that aren't named, such as most elements' outer s, or in no orbital, as between the atoms. Most metals' empty p shells aren't projected on, so their neighbours' counts and shares take in part of that weight.", "The d shell of La is wide enough to take in part of the neighbours' states, so its weight in the filled states and at the Fermi level can be too high.", "The f shell of La is empty in the free atom, so its count is mixed in from other states, and its weight in the filled states and at the Fermi level depends much on the projection."], "caution": "The crystal's structure or ground state is in some doubt; see the notes after the results.", "values": {"filled_shells": {"La 5d": {"electrons_per_atom": 2.4, "centre_eV": -2.39, "lower_mark_eV": -4.4, "upper_mark_eV": -0.6}, "La 4f": {"electrons_per_atom": 0.2, "centre_eV": -1.75, "lower_mark_eV": -3.2, "upper_mark_eV": -0.5}, "Ni 3d": {"electrons_per_atom": 8.9, "centre_eV": -1.87, "lower_mark_eV": -3.2, "upper_mark_eV": -0.8}}, "states_at_the_fermi_level_per_eV_per_atom": 0.8, "mean_states_per_eV_per_atom_in_ranges_from_the_fermi_level": {"−1.5 to 0 eV": 1.66, "−0.3 to 0 eV": 0.69, "0 to 0.3 eV": 0.87, "0 to 1.5 eV": 0.8}, "shares_at_the_fermi_level_percent": {"Ni 3d": 59, "La 5d": 26, "La 4f": 2, "the rest": 12}, "states_at_the_fermi_level_per_eV_per_atom_of_its_element": {"La 5d": 0.62, "La 4f": 0.05, "Ni 3d": 0.71}}, "structure": {"cell": {"a": 10.26, "b": 4.055, "c": 5.597, "beta": 107.45}, "sites": [["La", "4i", 0.1034, 0, 0.3012], ["Ni", "4i", 0.2169, 0, 0.8929], ["Ni", "4i", 0.3936, 0, 0.2988]], "relaxed_in": "r²SCAN", "starting_structure": "a calculated one from the Alexandria database"}, "ground_state": {"method": "r²SCAN", "program": "our DFT code", "energy_above_hull_meV_per_atom": 38, "magnetic_order": "none"}, "notes_on_the_results": {"notes": ["Within 1.5 eV of the Fermi level the density of states, per eV and atom and averaged over about 0.1 eV, is highest (2.81) at −1.35 eV. Within 1.5 eV of the Fermi level it is lowest (0.56) at −0.35 eV.", "The remaining notes are on the crystal's structure and ground state.", "Another structure of this formula, one from the Materials Project in space group Fd-3m, lies 14 meV per atom below the crystal."]}, "run_times": {"this_property": ["Our DFT code, r²SCAN single point with density of states (6 atoms, 700 k-points, 3,888-point k-mesh for the density of states): 66 s on 16 vCPUs (Intel Xeon)."]}}